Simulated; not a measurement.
{"material": "amorphous Si₁₇As₁₁Te₇₂", "family": "chalcogenide glasses", "design": {"Ge": 0, "As": 11, "Sb": 0, "Si": 17, "Ga": 0, "chalcogens": {"Te": 100}}, "nominal_atomic_percent": {"Si": 17, "As": 11, "Te": 72.0}, "method": "A learned potential (a NEP fitted to r²SCAN-D3) cooled 16 melts of about 400 atoms from 1400 K at 0.5 K/ps in LAMMPS. The melts were cooled under 0.1 GPa, which was then released. The densities and neighbours are the potential's, at 300 K, over the 16 that stayed amorphous. The mean coordination counts an atom's neighbours, which lie within 1.18 times the sum of the covalent radii. The neighbours are counted in the same way. The rest are means over small cells, which the potential quenched faster. r²SCAN-D3 in the DFT code relaxed the atoms without spin, in a cell whose volume the potential had set, and HSE06 was run on the result. A gap lies between a cell's highest filled and lowest empty levels at Γ. The gap without tail states leaves about four orbitals per hundred atoms out of each band. The formation energy is from the elements' crystals, with no correction. The quench is many orders of magnitude faster than any real melt's, and the glass has no hydrogen or pores, so a deposited film may be denser or lighter. This composition may crystallise or unmix when it is really melted. In tests r²SCAN-D3 lowered the potential's resting cells by 20 to 75 meV/atom, so the potential's structures are approximate.", "check_against_measurements": {"summary": "This method's density was compared with 44 bulk chalcogenide glasses. It was 5% low on average and 12% low at worst, and a change between any two was off by 4.4% (root mean square). Between like glasses of one series it did no better than keeping the volume of an atom constant. The error follows the composition, for a reason that is unchecked. Ge–As–Se glasses with at most 25% Ge and at least 60% Se were 6 to 10% too light and GeS₂ 12%, while selenides with 33 to 40% Ge were within 2%, glasses with Ga within about 3%, and tellurides 0 to 5% too light. The number density is the same quantity over the known mean mass, so it has the same errors. No deposited film was compared, and nor was any gap, formation energy or coordination number.", "properties": {"density": {"bar": "met", "least_change_taken_as_resolved": "13%"}, "number density": {"bar": "met", "least_change_taken_as_resolved": "13%"}}}, "density_g_per_cm3": {"mean": 4.903, "standard_error": 0.009}, "atoms_per_nm3": {"mean": 28.15, "standard_error": 0.05}, "mean_coordination": {"mean": 2.554, "standard_error": 0.007}, "formation_energy_ev_per_atom": {"mean": 0.062, "standard_error": 0.005}, "r2scan_gap_ev": {"mean": 0.441, "standard_error": 0.079}, "r2scan_gap_without_tail_states_ev": {"mean": 1.109, "standard_error": 0.048}, "hse06_gap_ev": {"mean": 0.685, "standard_error": 0.117}, "hse06_gap_without_tail_states_ev": {"mean": 1.485, "standard_error": 0.055}, "each_glass_density_g_per_cm3": [4.891, 4.944, 4.893, 4.888, 4.861, 4.892, 4.876, 4.899, 4.952, 4.95, 4.885, 4.967, 4.841, 4.884, 4.92, 4.902], "neighbours": {"As": {"As": {"number": 0.432, "distance_angstrom": 2.506}, "Si": {"number": 0.666, "distance_angstrom": 2.407}, "Te": {"number": 1.929, "distance_angstrom": 2.669}}, "Si": {"As": {"number": 0.431, "distance_angstrom": 2.407}, "Si": {"number": 0.175, "distance_angstrom": 2.359}, "Te": {"number": 3.394, "distance_angstrom": 2.539}}, "Te": {"As": {"number": 0.295, "distance_angstrom": 2.669}, "Si": {"number": 0.801, "distance_angstrom": 2.539}, "Te": {"number": 1.044, "distance_angstrom": 2.871}}}, "small_cells": {"asked": 6, "relaxed": 6, "with_hse06": 6, "whose_relaxation_ended_early": 0, "with_crystalline_order": 0}, "run_times": ["a learned potential's quench at 0.5 K/ps in LAMMPS, 4 melts to a run, 4 runs (400 atoms): 6,670 to 6,887 s each on 4 vCPUs (AMD EPYC).", "a learned potential's quench of 6 small cells in LAMMPS (79 atoms): 277 s on 4 vCPUs (AMD EPYC).", "r²SCAN-D3 relaxation, 6 runs (77 to 81 atoms): 116 to 287 s each on 16 vCPUs (AMD EPYC).", "r²SCAN-D3 single point, 6 runs (77 to 81 atoms): 11 to 19 s each on 16 vCPUs (AMD EPYC).", "HSE06 single point, 6 runs (77 to 81 atoms): 26 to 45 s each on 16 vCPUs (AMD EPYC, Intel Xeon)."]}